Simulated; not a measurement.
{"material": "CoZn₁₃ on 3C-SiC(001)", "family": "contacts to silicon carbide", "design": {"semiconductor": "3C-SiC", "face": "(001)", "contact": "CoZn13"}, "name": "CoZn₁₃ on 3C-SiC(001)", "semiconductor": "3C-SiC", "semiconductor_face": "(001)", "contact": "CoZn13", "contact_structure": "relaxed from COD 2310277", "contact_space_group": "C2/m", "spin": "none, so any magnetic order is left out", "terminating_element": null, "segregated_element": null, "method": "Periodic cells of alternating semiconductor and contact, each with two interfaces and its own orientation of the contact, which takes the strain. The learned potential PET-MAD chose each cell's endings and arrangement. Our DFT code then relaxed all but the semiconductor's middle in r²SCAN (PAW, 480 eV). A barrier joins r²SCAN's Fermi level to the bulk's HSE06 band edges through the electrostatic potential in that middle, with spin–orbit coupling in the valence edge. It and the interface energy are means of the cell's two interfaces. The interface energy is against the bulk semiconductor and the strained contact, whose strain energy is the learned potential's, at the chemical potentials given, which are in the middle of any range that is left free, and against the pure element for any added atoms. That with no reservoir has each cell at the potentials that favour it least, of those that the two crystals allow. A relaxation has settled once its forces are under 0.12 eV/Å and the next step promises under 0.03 eV, or once they are under 0.35 eV/Å and two steps have gained under 0.03 eV.", "check_against_measurements": {"summary": "This method failed its comparison with measurements on such contacts. Against 8 published barriers of cleanly laid or reacted contacts on bare 6H-SiC, it was 0.39 eV off (root mean square), and 0.18 eV too high on average. Seven more, on oxygen-covered 3C-SiC, were 0.71 eV too low. Over all 15, the difference between two contacts was 0.51 eV off, which is worse than the 0.41 eV of predicting none, and had the right sign in only 12 of 23 pairs that differ by 0.2 eV or more. Most compounds, and interface energies, are unchecked. The calculated gaps are 0.11 to 0.14 eV under the measured ones in Hara's thesis (Kyoto University). So these values are this method's, and aren't known to be a real contact's.", "properties": {}}, "notes": ["with one cell, the barrier is that of the arrangement found, and another search could give a different one", "every interface is clean and at 0 K; the search lets the outer 3 to 4 Å of each crystal mix, which for a reactive metal can take up most or all of the contact, as that may be only 11 Å thick", "the search is short and can miss the lowest arrangement, and the barriers have no image lowering or band bending", "the k-mesh is shifted to leave out the zone's centre, so states at a band's very edge aren't sampled; a negative barrier means that the Fermi level lies in the band, and its size is rough", "VASP supplied the band edges' small steps from the k-mesh to the true extrema, and the spin–orbit shift"], "electron_barrier_eV": 0.47, "hole_barrier_eV": 1.75, "hse06_band_gap_eV": 2.22, "interface_energy_J_per_m2": 1.87, "interface_energy_with_no_reservoir_J_per_m2": 2.24, "values_are": "means over the cells", "cells_without_a_result": 0, "barrier_standard_error_eV": 0.27, "barrier_standard_error_is": "from the 0.27 eV by which such a contact's cells usually scatter", "chemical_potentials_against_the_elements_eV": {"Si": -0.36, "C": -0.36, "Co": -0.35, "Zn": -0.03}, "cells": [{"contact_face": "(110)", "contact_strains_percent": [6.5, -2.5], "area_angstrom2": 66.3, "formula": "C70Co6Si77Zn57", "electron_barrier_eV": 0.47, "hole_barrier_eV": 1.75, "interface_energy_J_per_m2": 1.87, "rough_electron_barriers_at_the_semiconductors_upper_and_lower_faces_from_the_field_in_its_middle_eV": [0.53, 0.41], "k_mesh": [4, 4, 1], "largest_force_eV_per_angstrom": 0.067, "relaxation_settled": true, "thickest_mixed_layer_angstrom": 0.0, "contact_atoms": 63, "contact_atoms_over_3.6_angstrom_from_the_semiconductors": 42, "structure_from_the_learned_potential": {"lattice_angstrom": [[-6.157, -3.079, 0.0], [3.079, -9.236, 0.0], [-0.536, 2.977, 37.472]], "species": ["Zn", "Zn", "Zn", "Zn", "Zn", "Zn", "Zn", "Zn", "Zn", "Zn", "Zn", "Zn", "Co", "Zn", "Co", "Zn", "Zn", "Zn", "Si", "Si", "Si", "Si", "Si", "Si", "Si", "C", "C", "C", "C", "C", "C", "C", "Si", "Si", "Si", "Si", "Si", "Si", "Si", "C", "C", "C", "C", "C", "C", "C", "Si", "Si", "Si", "Si", "Si", "Si", "Si", "C", "C", "C", "C", "C", "C", "C", "Si", "Si", "Si", "Si", "Si", "Si", "Si", "C", "C", "C", "C", "C", "C", "C", "Si", "Si", "Si", "Si", "Si", "Si", "Si", "C", "C", "C", "C", "C", "C", "C", "Si", "Si", "Si", "Si", "Si", "Si", "Si", "C", "C", "C", "C", "C", "C", "C", "Si", "Si", "Si", "Si", "Si", "Si", "Si", "C", "C", "C", "C", "C", "C", "C", "Si", "Si", "Si", "Si", "Si", "Si", "Si", "C", "C", "C", "C", "C", "C", "C", "Si", "Si", "Si", "Si", "Si", "Si", "Si", "C", "C", "C", "C", "C", "C", "C", "Si", "Si", "Si", "Si", "Si", "Si", "Si", "C", "C", "C", "C", "C", "C", "C", "Si", "Si", "Si", "Si", "Si", "Si", "Si", "Zn", "Zn", "Co", "Zn", "Co", "Zn", "Zn", "Zn", "Zn", "Zn", "Zn", "Zn", "Zn", "Zn", "Zn", "Zn", "Zn", "Zn", "Zn", "Zn", "Zn", "Zn", "Zn", "Zn", "Zn", "Zn", "Zn", "Zn", "Zn", "Co", "Co", "Zn", "Zn", "Zn", "Zn", "Zn", "Zn", "Zn", "Zn", "Zn", "Zn", "Zn", "Zn", "Zn", "Zn"], "cartesian_positions_angstrom": [[0.342, -8.797, -14.574], [-2.366, -8.37, -14.538], [-3.747, -3.802, -14.547], [0.834, -5.431, -14.404], [-0.37, -0.633, -14.4], [-0.842, -3.499, -14.294], [-1.776, -5.947, -13.768], [-4.485, -6.159, -13.616], [-3.671, -10.348, -13.548], [-2.586, -1.936, -13.158], [-1.202, -9.422, -12.534], [0.126, -7.028, -12.358], [1.532, -9.138, -12.319], [-5.192, -2.714, -12.314], [-0.019, -4.572, -12.225], [-2.957, -4.395, -12.227], [-3.112, -7.729, -12.16], [-0.154, -2.05, -12.061], [1.355, -4.629, -10.417], [-1.394, -4.585, -10.39], [-4.516, -4.604, -10.358], [1.295, -7.823, -10.351], [-1.392, -7.7, -10.317], [-1.873, -1.426, -10.319], [-1.174, -10.754, -10.269], [1.534, -6.189, -9.336], [-4.606, -6.167, -9.301], [-1.532, -3.049, -9.29], [-1.544, -6.13, -9.282], [-4.612, -3.088, -9.245], [-1.536, -9.228, -9.217], [1.51, -9.224, -9.149], [-3.099, -9.245, -8.205], [0.004, -3.052, -8.203], [-3.076, -6.16, -8.198], [0.002, -6.156, -8.191], [-3.075, -12.307, -8.164], [-3.057, -3.085, -8.163], [-0.016, -9.224, -8.093], [0.006, -4.605, -7.11], [-3.088, -7.7, -7.107], [-3.073, -4.63, -7.088], [0.01, -1.537, -7.085], [-3.081, -10.766, -7.084], [-0.01, -7.667, -7.059], [-3.083, -1.553, -7.054], [-4.619, -7.692, -6.002], [-1.532, -4.619, -6.0], [-4.612, -4.621, -5.991], [-1.554, -7.688, -5.989], [-1.531, -1.542, -5.985], [1.54, -7.687, -5.984], [-1.547, -10.776, -5.98], [-4.62, -3.082, -4.899], [-1.542, -9.231, -4.9], [-1.542, -6.152, -4.901], [-1.536, -3.082, -4.902], [1.54, -9.233, -4.901], [1.54, -6.148, -4.902], [-4.617, -6.159, -4.903], [-3.079, -6.157, -3.81], [-3.079, -3.079, -3.81], [0.0, -9.236, -3.81], [0.0, -6.157, -3.81], [0.0, -3.079, -3.81], [0.0, 0.0, -3.81], [-3.079, -9.236, -3.81], [-3.079, -4.618, -2.721], [-3.079, -1.539, -2.721], [0.0, -7.696, -2.721], [0.0, -4.618, -2.721], [0.0, -1.539, -2.721], [-3.079, -10.775, -2.721], [-3.079, -7.696, -2.721], [-1.539, -7.696, -1.633], [-1.539, -4.618, -1.633], [-1.539, -1.539, -1.633], [1.539, -7.696, -1.633], [1.539, -4.618, -1.633], [-4.618, -4.618, -1.633], [-1.539, -10.775, -1.633], [-1.539, -6.157, -0.544], [-1.539, -3.079, -0.544], [1.539, -9.236, -0.544], [1.539, -6.157, -0.544], [-4.618, -6.157, -0.544], [-4.618, -3.079, -0.544], [-1.539, -9.236, -0.544], [0.0, -9.236, 0.544], [0.0, -6.157, 0.544], [0.0, -3.079, 0.544], [0.0, 0.0, 0.544], [-3.079, -9.236, 0.544], [-3.079, -6.157, 0.544], [-3.079, -3.079, 0.544], [0.0, -7.696, 1.633], [0.0, -4.618, 1.633], [0.0, -1.539, 1.633], [-3.079, -10.775, 1.633], [-3.079, -7.696, 1.633], [-3.079, -4.618, 1.633], [-3.079, -1.539, 1.633], [-1.539, -1.539, 2.721], [1.539, -7.696, 2.721], [1.539, -4.618, 2.721], [-4.618, -4.618, 2.721], [-1.539, -10.775, 2.721], [-1.539, -7.696, 2.721], [-1.539, -4.618, 2.721], [1.539, -9.236, 3.81], [1.539, -6.157, 3.81], [-4.618, -6.157, 3.81], [-4.618, -3.079, 3.81], [-1.539, -9.236, 3.81], [-1.539, -6.157, 3.81], [-1.539, -3.079, 3.81], [0.001, -3.082, 4.899], [0.0, -0.001, 4.898], [-3.079, -9.235, 4.899], [-3.079, -6.159, 4.898], [-3.079, -3.081, 4.901], [0.0, -9.236, 4.901], [0.002, -6.16, 4.898], [0.001, -1.542, 5.986], [-3.082, -10.775, 5.987], [-0.004, -10.776, 5.992], [0.008, -4.625, 5.991], [-3.082, -7.695, 5.992], [-3.076, -4.624, 5.992], [-0.0, -7.695, 5.993], [-1.536, -1.538, 7.072], [-1.53, -4.627, 7.074], [-4.619, -4.627, 7.077], [-1.548, -10.78, 7.078], [-1.543, -7.698, 7.078], [1.543, -7.693, 7.082], [-4.615, -7.701, 7.092], [-1.519, -3.086, 8.147], [-1.56, -9.233, 8.165], [-4.625, -3.093, 8.164], [1.53, -9.23, 8.168], [-1.53, -6.164, 8.182], [-4.627, -6.161, 8.188], [1.561, -6.161, 8.196], [-3.054, -3.087, 9.211], [-0.03, -9.232, 9.238], [-0.011, -0.015, 9.261], [-3.082, -6.168, 9.263], [0.022, -6.16, 9.27], [-0.017, -3.07, 9.285], [-3.057, -9.249, 9.309], [-3.086, -1.549, 10.253], [-3.062, -4.612, 10.307], [-0.013, -7.708, 10.356], [0.018, -4.607, 10.361], [-3.037, -10.799, 10.378], [-0.064, -1.548, 10.393], [-3.066, -7.705, 10.409], [-4.626, -4.398, 11.358], [-1.535, -4.829, 11.394], [1.561, -7.962, 11.403], [-1.433, -11.14, 11.416], [-1.521, -7.371, 11.447], [-1.681, -1.261, 11.462], [-4.621, -7.665, 11.48], [1.129, -6.324, 13.183], [-4.221, -5.904, 13.191], [-1.502, -6.05, 13.296], [-1.959, -3.368, 13.275], [-0.189, -10.616, 13.348], [-2.658, -10.278, 13.527], [-0.607, -8.305, 13.632], [-4.651, -3.364, 13.818], [1.91, -9.357, 13.874], [0.141, -4.408, 14.422], [-3.026, -7.671, 14.56], [-2.776, -5.077, 15.211], [0.519, -2.063, 15.319], [-1.222, -9.985, 15.531], [-2.153, -2.017, 15.499], [2.039, -6.716, 15.556], [-0.672, -6.576, 15.662], [0.562, -8.52, 16.805], [-1.037, -3.884, 16.839], [-2.92, -11.44, 17.025], [-4.466, -6.89, 16.951], [-2.386, -8.413, 17.096], [-3.954, -3.866, 17.018], [-0.406, -10.624, 17.859], [-1.974, -5.977, 17.939], [1.079, -6.24, 17.949], [-0.359, -1.568, 17.762], [-0.815, -8.008, 19.224], [-2.355, -3.369, 19.164], [-4.989, -3.032, 19.174], [-3.47, -7.658, 19.232], [-2.725, -9.972, 19.198], [-4.197, -5.334, 19.178], [1.607, -8.906, 19.208], [0.09, -4.177, 19.176], [-0.362, -10.576, 20.438], [-1.905, -6.101, 20.618], [1.156, -6.195, 20.567], [-0.285, -1.638, 20.483], [-2.952, -11.491, 21.352], [-4.527, -6.78, 21.341], [-2.498, -8.529, 21.392], [-3.939, -3.744, 21.343], [0.326, -8.374, 21.575], [-1.226, -3.813, 21.468]]}, "structure_relaxed_in_r2scan": {"lattice_angstrom": [[-6.157, -3.079, 0.0], [3.079, -9.236, 0.0], [-0.549, 2.987, 37.51]], "species": ["Zn", "Zn", "Zn", "Zn", "Zn", "Zn", "Zn", "Zn", "Zn", "Zn", "Zn", "Zn", "Co", "Zn", "Co", "Zn", "Zn", "Zn", "Si", "Si", "Si", "Si", "Si", "Si", "Si", "C", "C", "C", "C", "C", "C", "C", "Si", "Si", "Si", "Si", "Si", "Si", "Si", "C", "C", "C", "C", "C", "C", "C", "Si", "Si", "Si", "Si", "Si", "Si", "Si", "C", "C", "C", "C", "C", "C", "C", "Si", "Si", "Si", "Si", "Si", "Si", "Si", "C", "C", "C", "C", "C", "C", "C", "Si", "Si", "Si", "Si", "Si", "Si", "Si", "C", "C", "C", "C", "C", "C", "C", "Si", "Si", "Si", "Si", "Si", "Si", "Si", "C", "C", "C", "C", "C", "C", "C", "Si", "Si", "Si", "Si", "Si", "Si", "Si", "C", "C", "C", "C", "C", "C", "C", "Si", "Si", "Si", "Si", "Si", "Si", "Si", "C", "C", "C", "C", "C", "C", "C", "Si", "Si", "Si", "Si", "Si", "Si", "Si", "C", "C", "C", "C", "C", "C", "C", "Si", "Si", "Si", "Si", "Si", "Si", "Si", "C", "C", "C", "C", "C", "C", "C", "Si", "Si", "Si", "Si", "Si", "Si", "Si", "Zn", "Zn", "Co", "Zn", "Co", "Zn", "Zn", "Zn", "Zn", "Zn", "Zn", "Zn", "Zn", "Zn", "Zn", "Zn", "Zn", "Zn", "Zn", "Zn", "Zn", "Zn", "Zn", "Zn", "Zn", "Zn", "Zn", "Zn", "Zn", "Co", "Co", "Zn", "Zn", "Zn", "Zn", "Zn", "Zn", "Zn", "Zn", "Zn", "Zn", "Zn", "Zn", "Zn", "Zn"], "cartesian_positions_angstrom": [[0.317, -8.793, -14.627], [-2.382, -8.346, -14.547], [-3.713, -3.775, -14.553], [0.806, -5.382, -14.414], [-0.353, -0.623, -14.364], [-0.806, -3.405, -14.211], [-1.794, -5.889, -13.775], [-4.463, -6.104, -13.677], [-3.791, -10.299, -13.588], [-2.592, -1.896, -13.182], [-1.17, -9.353, -12.543], [0.091, -6.987, -12.249], [1.487, -9.085, -12.291], [-5.273, -2.565, -12.299], [0.028, -4.556, -12.183], [-2.972, -4.376, -12.203], [-3.21, -7.709, -12.222], [-0.137, -1.997, -12.035], [1.37, -4.633, -10.394], [-1.374, -4.584, -10.396], [-4.556, -4.623, -10.352], [1.516, -7.859, -10.37], [-1.596, -7.696, -10.343], [-1.875, -1.444, -10.31], [-1.183, -10.775, -10.257], [1.544, -6.22, -9.346], [-4.6, -6.176, -9.276], [-1.531, -3.063, -9.277], [-1.542, -6.135, -9.286], [-4.612, -3.104, -9.226], [-1.531, -9.217, -9.23], [1.522, -9.232, -9.142], [-3.09, -9.255, -8.195], [0.005, -3.058, -8.19], [-3.073, -6.164, -8.184], [0.002, -6.176, -8.196], [-3.07, -12.32, -8.144], [-3.058, -3.099, -8.156], [-0.013, -9.219, -8.1], [0.009, -4.622, -7.112], [-3.083, -7.708, -7.099], [-3.069, -4.634, -7.075], [0.009, -1.546, -7.069], [-3.077, -10.772, -7.076], [-0.009, -7.676, -7.055], [-3.081, -1.551, -7.063], [-4.618, -7.698, -6.002], [-1.529, -4.626, -5.997], [-4.611, -4.625, -5.986], [-1.552, -7.695, -5.986], [-1.535, -1.544, -5.984], [1.541, -7.691, -5.983], [-1.542, -10.779, -5.982], [-4.619, -3.083, -4.897], [-1.54, -9.236, -4.898], [-1.541, -6.158, -4.899], [-1.536, -3.085, -4.902], [1.54, -9.235, -4.9], [1.54, -6.153, -4.9], [-4.617, -6.163, -4.901], [-3.079, -6.157, -3.81], [-3.079, -3.079, -3.81], [0.0, -9.236, -3.81], [0.0, -6.157, -3.81], [0.0, -3.079, -3.81], [0.0, 0.0, -3.81], [-3.079, -9.236, -3.81], [-3.079, -4.618, -2.721], [-3.079, -1.539, -2.721], [0.0, -7.696, -2.721], [0.0, -4.618, -2.721], [0.0, -1.539, -2.721], [-3.079, -10.775, -2.721], [-3.079, -7.696, -2.721], [-1.539, -7.696, -1.633], [-1.539, -4.618, -1.633], [-1.539, -1.539, -1.633], [1.539, -7.696, -1.633], [1.539, -4.618, -1.633], [-4.618, -4.618, -1.633], [-1.539, -10.775, -1.633], [-1.539, -6.157, -0.544], [-1.539, -3.079, -0.544], [1.539, -9.236, -0.544], [1.539, -6.157, -0.544], [-4.618, -6.157, -0.544], [-4.618, -3.079, -0.544], [-1.539, -9.236, -0.544], [0.0, -9.236, 0.544], [0.0, -6.157, 0.544], [0.0, -3.079, 0.544], [0.0, 0.0, 0.544], [-3.079, -9.236, 0.544], [-3.079, -6.157, 0.544], [-3.079, -3.079, 0.544], [0.0, -7.696, 1.633], [0.0, -4.618, 1.633], [0.0, -1.539, 1.633], [-3.079, -10.775, 1.633], [-3.079, -7.696, 1.633], [-3.079, -4.618, 1.633], [-3.079, -1.539, 1.633], [-1.539, -1.539, 2.721], [1.539, -7.696, 2.721], [1.539, -4.618, 2.721], [-4.618, -4.618, 2.721], [-1.539, -10.775, 2.721], [-1.539, -7.696, 2.721], [-1.539, -4.618, 2.721], [1.539, -9.236, 3.81], [1.539, -6.157, 3.81], [-4.618, -6.157, 3.81], [-4.618, -3.079, 3.81], [-1.539, -9.236, 3.81], [-1.539, -6.157, 3.81], [-1.539, -3.079, 3.81], [0.001, -3.082, 4.899], [0.0, -0.001, 4.896], [-3.08, -9.235, 4.9], [-3.08, -6.158, 4.897], [-3.079, -3.081, 4.901], [0.0, -9.236, 4.901], [0.002, -6.16, 4.898], [0.002, -1.541, 5.982], [-3.082, -10.777, 5.984], [-0.003, -10.777, 5.991], [0.008, -4.627, 5.988], [-3.082, -7.692, 5.989], [-3.076, -4.623, 5.988], [0.001, -7.696, 5.991], [-1.535, -1.538, 7.071], [-1.531, -4.627, 7.071], [-4.619, -4.627, 7.075], [-1.549, -10.782, 7.077], [-1.543, -7.696, 7.074], [1.543, -7.695, 7.081], [-4.615, -7.7, 7.09], [-1.518, -3.086, 8.138], [-1.562, -9.234, 8.151], [-4.622, -3.096, 8.161], [1.531, -9.231, 8.164], [-1.532, -6.163, 8.173], [-4.629, -6.159, 8.183], [1.562, -6.161, 8.188], [-3.046, -3.086, 9.205], [-0.038, -9.236, 9.225], [-0.009, -0.014, 9.255], [-3.083, -6.167, 9.254], [0.023, -6.158, 9.257], [-0.022, -3.07, 9.283], [-3.052, -9.25, 9.303], [-3.083, -1.551, 10.237], [-3.056, -4.611, 10.3], [-0.02, -7.707, 10.33], [0.015, -4.606, 10.357], [-3.03, -10.802, 10.372], [-0.07, -1.545, 10.39], [-3.066, -7.706, 10.4], [-4.622, -4.425, 11.342], [-1.534, -4.845, 11.402], [1.55, -7.945, 11.375], [-1.422, -11.111, 11.426], [-1.514, -7.386, 11.448], [-1.696, -1.248, 11.464], [-4.621, -7.683, 11.474], [1.136, -6.358, 13.163], [-4.198, -5.932, 13.171], [-1.493, -6.027, 13.294], [-1.893, -3.389, 13.319], [-0.133, -10.606, 13.324], [-2.618, -10.315, 13.582], [-0.671, -8.31, 13.578], [-4.6, -3.384, 13.75], [1.896, -9.312, 13.956], [0.224, -4.446, 14.48], [-3.011, -7.659, 14.589], [-2.805, -5.065, 15.182], [0.474, -2.044, 15.294], [-1.178, -9.901, 15.546], [-2.204, -2.054, 15.517], [2.04, -6.678, 15.568], [-0.675, -6.579, 15.646], [0.568, -8.485, 16.862], [-1.012, -3.899, 16.818], [-2.905, -11.438, 17.012], [-4.437, -6.824, 16.977], [-2.362, -8.356, 17.121], [-3.953, -3.903, 17.054], [-0.383, -10.649, 17.838], [-1.96, -5.927, 18.036], [1.007, -6.16, 17.926], [-0.395, -1.565, 17.749], [-0.806, -7.963, 19.258], [-2.378, -3.389, 19.18], [-4.998, -2.996, 19.172], [-3.475, -7.651, 19.264], [-2.715, -9.955, 19.168], [-4.227, -5.315, 19.22], [1.604, -8.886, 19.228], [0.08, -4.139, 19.208], [-0.312, -10.571, 20.434], [-1.907, -6.092, 20.679], [1.133, -6.194, 20.548], [-0.343, -1.628, 20.441], [-2.974, -11.442, 21.344], [-4.562, -6.773, 21.363], [-2.508, -8.563, 21.376], [-4.02, -3.741, 21.355], [0.348, -8.357, 21.615], [-1.279, -3.779, 21.513]]}}], "notes_on_the_results": {"notes": ["the search could add or remove atoms at the chemical potentials given, as if from a reservoir, and the interface energy includes what that gained; had the two crystals been their only source, with pure elements left over, the same cells would give 2.24 J/m², or less if those elements reacted in turn"]}, "run_times": ["structure search with the learned potential PET-MAD (210 atoms): 1,264 s on 16 vCPUs (AMD EPYC).", "r²SCAN relaxation in our DFT code (210 atoms): 435 s on 16 vCPUs (Intel Xeon).", "r²SCAN single point in our DFT code (210 atoms): 1,187 s on 16 vCPUs (AMD EPYC)."]}